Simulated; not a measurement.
{"formula": "Pd8As2Te", "space_group": "C2/m", "property": "optical response and colour of a metal", "method": {"name": "r²SCAN", "program": "dft", "known_error": "In our tests on 21 metals, its reflectance near 633 nm missed the measured one by 4 percentage points in the median, but by 19 to 28 in copper, TiN and AuAl₂, and in an earlier test by 38 in VN."}, "notes": ["The spectrum is that of independent particles, without local fields or spin–orbit coupling. The free electrons' damping isn't calculated, but taken as 0.1 eV. The transitions between bands are smeared by 0.1 eV, and their lifetimes, which would smooth peaks and dips, are left out.", "A reflectance is a flat surface's at normal incidence, and the colour is that of its mirror reflection in daylight. They and ε are means over polarisations. The film is free-standing and has that mean ε, and the sunlight is AM1.5G. The sphere is far smaller than the wavelength, and a value for a range is a mean over photon energy.", "The lowest plasmon is taken as the first energy at which ε₁ rises through zero with an ε₂ under 2, or under 5 if that zero is sharp."], "structure": {"cell": {"a": 14.978, "b": 4.021, "c": 6.37, "beta": 112.43}, "sites": [["Pd", "4i", 0.0924, 0, 0.4634], ["Pd", "4i", 0.176, 0, 0.9539], ["Pd", "4i", 0.3062, 0, 0.6945], ["Pd", "4i", 0.4634, 0, 0.2467], ["As", "4i", 0.3136, 0, 0.3173], ["Te", "2a", 0, 0, 0]], "relaxed_in": "r²SCAN", "starting_structure": "a calculated one from the Alexandria database"}, "values": {"unscreened_plasma_energy_of_free_electrons_eV": 3.46, "least_unscreened_plasma_energy_over_polarisations_eV": 2.73, "polarisation_of_plasmon_and_onset": "in the direction in which the crystal conducts best", "lowest_plasmon_eV": null, "interband_onset_eV": null, "reflectance_percent": {"450 nm": 48, "550 nm": 47, "633 nm": 56, "650 nm": 57}, "permittivity_at_633_nm": {"ε1": -4.5, "ε2": 15}, "interband_ε2": {"0.5 eV": 80, "0.75 eV": 57, "1 eV": 40, "1.25 eV": 30, "1.5 eV": 24, "2 eV": 14, "3 eV": 12, "5 eV": 6.2}, "plasmonic_quality_−ε1/ε2_at_633_nm": 0.3, "colour_CIELAB": {"L*": 76, "a*": 5, "b*": 2, "C*": 6}, "sunlight_absorbed_by_an_opaque_piece_percent": 40, "daylight_through_a_10_nm_film_percent": 32, "width_of_hyperbolic_range_eV": 0.0, "absorption_of_a_small_sphere_in_water_um2_per_um3": {"400 to 700 nm": 18, "700 to 1350 nm": 5.2}, "mean_interband_ε2_from_800_to_2500_nm": 43}, "ground_state": {"method": "r²SCAN", "program": "dft", "energy_above_hull_meV_per_atom": 24, "magnetic_order": "none"}, "notes_on_the_results": {"notes": ["The free electrons' plasma energy is 3.46 eV (4.0 along c, 3.6 along b and 2.7 perpendicular to the bc plane). The plasmon is given for light polarised in the direction in which the crystal conducts best. That polarisation's ε₁ first rises through zero at 5.46 eV, but with an ε₂ of 5.3 that is too damped to count as a plasmon. That polarisation has no plasmon up to 24 eV.", "For light polarised in the direction in which the crystal conducts best, the ε₂ of the transitions between bands is already over 1 at 0.3 eV, the lowest energy that is looked at, so no onset is given.", "At 633 nm, depending on the polarisation, the reflectance runs from 54 to 59%, a contrast of 5 points.", "The absorption of a small sphere of it in water has no strong, clear peak between 0.5 and 5 eV, but rises to 74 μm² per μm³ by 5 eV. The sphere's plasmon needs ε₁ near −3.5 and a small ε₂.", "From 2.21 eV to 3.15 eV, ε₁ is negative for one polarisation and positive for another, and that is the widest of several such stretches. But to count as hyperbolic it has to be larger in size than ε₂ in both, and no such range is 0.05 eV wide. Within that stretch it comes nearest at 2.66 eV, where ε is −2.2 + 15i at 30° from c and 1.8 + 12i along b."]}, "run_times": {"this_property": ["r²SCAN single point with independent-particle optics (11 atoms, 384 k-points, 191 bands, k·p interpolation between the k-points): 80 s on 16 vCPUs (AMD EPYC)."]}}